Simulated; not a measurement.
{"formula": "LaBiCu2O2Te2", "space_group": "P4mm", "property": "Raman spectrum", "method": {"name": "harmonic modes at Γ, from force constants, Born charges and Raman tensors by perturbation theory in r²SCAN, with Placzek's formula for a powder's areas at 532 nm and 300 K, off resonance", "program": "The DFT code, with our own scripts for the modes, their symmetries and their areas", "known_error": "In our tests on 40 insulators, half of 110 measured Raman lines were met within 1.4%, and nine in ten within 7%."}, "notes": ["Strongest means of largest area. Widths aren't calculated, and a narrow line may stand taller.", "Only a few kinds of bond are examined in naming a mode's motion, so it may also stretch others.", "Copper's filled 3d levels lie too high in r²SCAN, which often makes the gap far too narrow, so the electrons' response may be several times too large.", "The vibrations are calculated without spin–orbit coupling, which can shift them with such heavy atoms.", "Stability away from Γ wasn't calculated.", "The remaining notes are on the crystal's structure and ground state.", "r²SCAN puts Cu's and Ag's filled d levels too high, so such a compound's gap is typically 0.6 to 1.1 eV too narrow, and can close.", "With spin–orbit coupling a gap in r²SCAN is usually too narrow, so it needn't be nearer the real one than the gap without."], "caution": "Some of these results are doubtful; see the notes after them.", "values": {"lines_allowed_by_symmetry": 14, "strongest_line_cm-1": null, "strongest_line_percent_of_area": null, "strongest_line_efficiency_1e-9_per_cm_per_sr": null, "total_efficiency_1e-9_per_cm_per_sr": null, "lines": [{"frequency_cm-1": 12, "symmetry": "E", "area_percent_of_strongest": null, "kinetic_energy_and_motion": "Bi 59%, Te 31%"}, {"frequency_cm-1": 32, "symmetry": "E", "area_percent_of_strongest": null, "kinetic_energy_and_motion": "Cu 53%, Te 38%"}, {"frequency_cm-1": 72, "symmetry": "A1", "area_percent_of_strongest": null, "kinetic_energy_and_motion": "Bi 34%, Te 33%, Cu 17%"}, {"frequency_cm-1": 84, "symmetry": "E", "area_percent_of_strongest": null, "kinetic_energy_and_motion": "La 49%, Cu 40%"}, {"frequency_cm-1": 112, "symmetry": "B1", "area_percent_of_strongest": null, "kinetic_energy_and_motion": "Cu 100%"}, {"frequency_cm-1": 119, "symmetry": "E", "area_percent_of_strongest": null, "kinetic_energy_and_motion": "Cu 43%, Te 36%, La 18%"}, {"frequency_cm-1": 135, "symmetry": "E", "area_percent_of_strongest": null, "kinetic_energy_and_motion": "Te 59%, Cu 38%"}, {"frequency_cm-1": 136, "symmetry": "A1", "area_percent_of_strongest": null, "kinetic_energy_and_motion": "Te 86%"}, {"frequency_cm-1": 146, "symmetry": "A1", "area_percent_of_strongest": null, "kinetic_energy_and_motion": "Cu 65%, Te 34%"}, {"frequency_cm-1": 160, "symmetry": "A1", "area_percent_of_strongest": null, "kinetic_energy_and_motion": "La 57%, Bi 31%"}, {"frequency_cm-1": 230, "symmetry": "E", "area_percent_of_strongest": null, "kinetic_energy_and_motion": "O 87%; stretches Bi–O"}, {"frequency_cm-1": 316, "symmetry": "B1", "area_percent_of_strongest": null, "kinetic_energy_and_motion": "O 100%"}, {"frequency_cm-1": 394, "symmetry": "A1", "area_percent_of_strongest": null, "kinetic_energy_and_motion": "O 93%; stretches La–O and Bi–O"}, {"frequency_cm-1": 396, "symmetry": "E", "area_percent_of_strongest": null, "kinetic_energy_and_motion": "O 99%; stretches La–O"}], "optical_modes_by_where_symmetry_allows_them": {"Raman": "2B1", "Raman and infrared": "5A1 + 7E"}, "mean_electronic_permittivity": 13.69}, "structure": {"cell": {"a": 4.113, "c": 9.483}, "sites": [["La", "1a", 0, 0, 0], ["Bi", "1b", 0.5, 0.5, 0.2513], ["Cu", "2c", 0.5, 0, 0.6305], ["O", "2c", 0.5, 0, 0.1307], ["Te", "1a", 0, 0, 0.4556], ["Te", "1b", 0.5, 0.5, 0.8058]], "relaxed_in": "r²SCAN", "starting_structure": "a calculated one from the Open Quantum Materials Database"}, "ground_state": {"method": "r²SCAN", "program": "dft", "energy_above_hull_meV_per_atom": 60, "magnetic_order": "none"}, "notes_on_the_results": {"notes": ["In r²SCAN the crystal has almost no gap, so any laser would be in resonance.", "In r²SCAN the least direct gap is only 0.31 eV, under our limit of 0.7 eV, below which a response of third order depends strongly on the gap, and may not be converged. So the lines' areas are unsettled, and nothing that rests on them counts as a value.", "Its lines under 50 cm⁻¹ aren't counted among the strongest, in the shares or in the efficiencies. They lie close to the laser's own line, and their areas go nearly as the inverse square of an unsure frequency. As calculated, and in percent of the strongest line above 50 cm⁻¹, those areas are 560 at 12 and 3 at 32 cm⁻¹.", "By the unsettled areas, the line of largest area above 50 cm⁻¹, at 160 cm⁻¹ and of symmetry A1, has an efficiency of 182254 × 10⁻⁹ per cm and steradian, and 53% of the area of all the transverse lines above 50 cm⁻¹. Together, they have 342236 × 10⁻⁹ per cm and steradian.", "In the vibration at 160 cm⁻¹, with the largest move of an atom taken as 0.1 Å, the first-order changes of length include +0.04 Å for Bi–O (2.35 Å long), +0.04 Å for La–O (2.40 Å long), +0.02 to +0.03 Å for Cu–Te (2.64 Å long) and −0.08 Å for La–Te (3.44 Å long).", "For the three strongest lines above 50 cm⁻¹ by the unsettled areas, the sites with at least 15% of the kinetic energy are: La (57%) and Bi (31%) in the A1 line at 160 cm⁻¹; Cu (65%) and Te1 (27%) in the A1 line at 146 cm⁻¹; Te2 (54%) and Te1 (31%) in the A1 line at 136 cm⁻¹. An element's sites are numbered in the structure's order.", "With a least direct gap of only 0.31 eV in r²SCAN, the Raman strengths are rough, and in our test a gap of 1.2 eV gave ZnO the wrong strongest line. They grow fast as a gap narrows, so any error in the gap shows in them, and a laser of 2.33 eV that is near the real gap, or above it, gives other strengths, by resonance.", "The lowest frequency is too near zero to tell whether the crystal would distort, since for such a vibration a real one under 20 cm⁻¹ can't be told from an imaginary one.", "The polar mode at 12 cm⁻¹ is so soft that a small error in the forces would move it far.", "Polar modes are given at their transverse frequencies, with only the Raman area that is scattered within about 15 cm⁻¹ of those. Their longitudinal and oblique waves scatter at other frequencies, up to 474 cm⁻¹, and are left out of the lines, the total and the shares.", "Spin–orbit coupling, which this spectrum leaves out, closes the crystal's calculated gap, and if it closes the real one these values don't hold.", "The remaining notes are on the crystal's structure and ground state.", "In a separate calculation of its elastic constants at 0 K, a strain lowered the structure's energy, so it came out mechanically unstable. These values are for it undistorted."]}, "run_times": {"this_property": ["r²SCAN DFPT Γ-point phonons, permittivity and Born charges with their ground state (8 atoms, 256 k-points, 2,904-point k-mesh for the density and further k-points of its own for the field's response): 2.4 min on 16 vCPUs (Intel Xeon).", "r²SCAN DFPT Γ-point phonons with their ground state (8 atoms, 968 k-points): 2.1 min on 16 vCPUs (Intel Xeon).", "r²SCAN DFPT Raman tensors and χ⁽²⁾ with their ground state (8 atoms, 108 k-points, 2,420-point k-mesh for the density and further k-points of its own for the field's response): 11 min on 16 vCPUs (AMD EPYC).", "Together these used 4.0 vCPU-hours."]}}